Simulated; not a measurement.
{"formula": "LiCdSbF6", "space_group": "P312", "property": "spin–orbit splittings at the band edges", "method": {"name": "r²SCAN with spin–orbit coupling", "program": "dft", "known_error": "In our tests on 11 semiconductors with no atom heavier than tellurium, r²SCAN's split-off energies were typically 5% under the measured ones (in Carrier and Wei, arXiv:cond-mat/0403409), while its gaps are usually too narrow, and its spin splittings have had only one test against measurement (Sakano et al., arXiv:1205.3005)."}, "notes": ["The bands, and so the gap, were made self-consistent with spin–orbit coupling, with no atom moved.", "Coordinates of k are in the reciprocal axes of the conventional cell.", "The remaining notes are on the crystal's structure and ground state.", "The gap of a halide in r²SCAN is typically 25 to 35% too narrow, by our tests."], "structure": {"cell": {"a": 5.395, "c": 4.898}, "sites": [["Li", "1a", 0, 0, 0], ["Cd", "1c", "1/3", "2/3", 0], ["Sb", "1f", "2/3", "1/3", 0.5], ["F", "6l", 0.3214, 0.0113, 0.7628]], "relaxed_in": "r²SCAN", "starting_structure": "a calculated one from the Alexandria database"}, "values": {"r²SCAN_gap_without_the_coupling_eV": 3.63, "r²SCAN_gap_with_the_coupling_eV": 3.58, "valence_top_at": "near k = (0.33, 0.33, 0.23)", "conduction_bottom_at": "near k = (0.02, 0, 0.5)", "valence_spin_splitting_meV": 2, "conduction_spin_splitting_meV": 11, "conduction_spin_splitting_coefficient_α_eV_Å": 0.19}, "ground_state": {"method": "r²SCAN", "program": "dft", "energy_above_hull_meV_per_atom": 103, "magnetic_order": "none"}, "notes_on_the_results": {"notes": ["Without the coupling, neither edge is a threefold level that lies clear of the other bands, so no split-off energy is given.", "Spins at the valence edge: the band's two branches lie 1.9 meV apart. The edge is a valley away from the k-points at which time reversal makes them meet, so it has no linear coefficient.", "Spins at the conduction edge: the band's two branches lie 11 meV apart. The edge lies 0.028 Å⁻¹ from A, where time reversal makes them meet, and 1.5 meV lower than the band there. Near A they part by 2αk, with a linear coefficient α of 0.19 eV Å across [0 0 1] and next to nothing along it. The spins point towards the point or away from it, in a radial pattern. Their component along any one axis makes up at most 50% of their squared length, with each direction of k weighted by its splitting squared. Rashba's pattern makes up 0% of the spins' squared length, with the same weights."]}, "run_times": {"this_property": ["r²SCAN+SOC single point with band energies (9 atoms, 96 k-points, with a search for the band edges over many further k-points): 25 s on 16 vCPUs (Intel Xeon)."]}}